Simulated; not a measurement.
{"series": "Binding of L, with a charge of −4, to give Ca(II) with 1 × L, at a net charge of −2", "what_changes": "the ligand L", "about": "These values are gathered from the members' own records, and the series may have further members that aren't given here. A pair of members is compared in the methods that have both. The methods disagree on it if two put it in opposite orders, each by more than any stated margin, and it's otherwise too close to tell if one is within that margin. Signs are counted likewise. A percentage is null where the mean size is within the margin. Agreement between methods doesn't show that they're right.", "quantities": [{"quantity": "log₁₀ K of binding, with 12 outer waters", "methods_and_checks": ["Single points in def2-TZVPD and SMD water, with any CCSD(T) in a local approximation (DLPNO) and near its basis limit, on B3LYP-D4's structures and vibrations of the lowest forms that a learned potential proposed, at 25 °C. Any CCSD(T) has ωB97M-V's outer waters. All methods share their arrangements, which scatter by about 6 kJ/mol a solute, so small differences between members may be chance. Against 553 binding constants that were measured, or follow from measured constants, ωB97M-V's values with 12 outer waters were 2.5 powers of ten off on average (50% of their mean size), with a mean error of +1.8. The other methods' average misses were: PBE0-D3(BJ) 3.3, r²SCAN-D4 2.9, CCSD(T) 2.5 (on 131). Between like-charged cases that differ only in the ion or the ligand, the 2741 changes were off by 67% of their measured mean size, and 92% of the 1754 of a power of ten or more had the right sign. Within one oxidation state, the 2708 changes were off by 67% of their measured mean size, and 92% of the 1736 of a power of ten or more had the right sign. The check of ωB97M-V, whose marks were 2 powers of ten, 50% and 85%, was missed."], "members": [{"member": "1-hydroxyethane-1,1-diphosphonate, as C₂H₄O₇P₂⁴⁻", "note": "[Ca(H₂O)₈]²⁺ + C₂H₄O₇P₂⁴⁻ ⇌ [Ca(C₂H₄O₇P₂)(H₂O)₅]²⁻ + 3 H₂O.", "ωB97M-V": 10.1, "PBE0-D3(BJ)": 13.5, "r²SCAN-D4": 10.8}, {"member": "ethylenediaminetetraacetate, as C₁₀H₁₂N₂O₈⁴⁻", "note": "[Ca(H₂O)₈]²⁺ + C₁₀H₁₂N₂O₈⁴⁻ ⇌ [Ca(C₁₀H₁₂N₂O₈)(H₂O)₂]²⁻ + 6 H₂O.", "ωB97M-V": 25.4, "PBE0-D3(BJ)": 28.1, "r²SCAN-D4": 27.4}], "agreement": {"margin": 0.5, "all methods": {"on_each_member's_sign": {"agree": 2, "disagree": 0}, "on_each_pair's_order": {"agree": 1, "disagree": 0}}, "PBE0-D3(BJ) against ωB97M-V": {"on_each_member's_sign": {"agree": 2, "disagree": 0}, "on_each_pair's_order": {"agree": 1, "disagree": 0}, "mean_difference": 3.05, "mean_absolute_difference_as_percent_of_the_mean_size": 17.2, "mean_absolute_difference_in_changes_between_members_as_percent_of_their_mean_size": 4.6}, "r²SCAN-D4 against ωB97M-V": {"on_each_member's_sign": {"agree": 2, "disagree": 0}, "on_each_pair's_order": {"agree": 1, "disagree": 0}, "mean_difference": 1.35, "mean_absolute_difference_as_percent_of_the_mean_size": 7.6, "mean_absolute_difference_in_changes_between_members_as_percent_of_their_mean_size": 8.5}}}, {"quantity": "log₁₀ K of binding, with no outer waters", "methods_and_checks": ["Single points in def2-TZVPD and SMD water, with any CCSD(T) in a local approximation (DLPNO) and near its basis limit, on B3LYP-D4's structures and vibrations of the lowest forms that a learned potential proposed, at 25 °C. Each species' form was chosen by ωB97M-V, allowing for outer waters, and so needn't be its lowest without them, or in another method. Against 553 binding constants that were measured, or follow from measured constants, ωB97M-V's values with no outer waters were 9.3 powers of ten off on average (185% of their mean size), with a mean error of +9.3. The other methods' average misses were: PBE0-D3(BJ) 10.0, r²SCAN-D4 10.1, LC-ωPBE-D3(BJ) 10.4, CCSD(T) 9.1 (on 188). Between like-charged cases that differ only in the ion or the ligand, the 2741 changes were off by 121% of their measured mean size, and 93% of the 1754 of a power of ten or more had the right sign. Within one oxidation state, the 2708 changes were off by 120% of their measured mean size, and 93% of the 1736 of a power of ten or more had the right sign. The check of ωB97M-V, whose marks were 2 powers of ten, 50% and 85%, was missed."], "members": [{"member": "1-hydroxyethane-1,1-diphosphonate, as C₂H₄O₇P₂⁴⁻", "note": "[Ca(H₂O)₉]²⁺ + C₂H₄O₇P₂⁴⁻ ⇌ [Ca(C₂H₄O₇P₂)(H₂O)₅]²⁻ + 4 H₂O.", "ωB97M-V": 23.9, "PBE0-D3(BJ)": 27.6, "r²SCAN-D4": 25.4, "LC-ωPBE-D3(BJ)": 27.1}, {"member": "ethylenediaminetetraacetate, as C₁₀H₁₂N₂O₈⁴⁻", "note": "[Ca(H₂O)₉]²⁺ + C₁₀H₁₂N₂O₈⁴⁻ ⇌ [Ca(C₁₀H₁₂N₂O₈)(H₂O)₂]²⁻ + 7 H₂O.", "ωB97M-V": 36.3, "PBE0-D3(BJ)": 36.8, "r²SCAN-D4": 34.6, "LC-ωPBE-D3(BJ)": 39.7}], "agreement": {"margin": 0.5, "all methods": {"on_each_member's_sign": {"agree": 2, "disagree": 0}, "on_each_pair's_order": {"agree": 1, "disagree": 0}}, "PBE0-D3(BJ) against ωB97M-V": {"on_each_member's_sign": {"agree": 2, "disagree": 0}, "on_each_pair's_order": {"agree": 1, "disagree": 0}, "mean_difference": 2.1, "mean_absolute_difference_as_percent_of_the_mean_size": 7.0, "mean_absolute_difference_in_changes_between_members_as_percent_of_their_mean_size": 25.8}, "r²SCAN-D4 against ωB97M-V": {"on_each_member's_sign": {"agree": 2, "disagree": 0}, "on_each_pair's_order": {"agree": 1, "disagree": 0}, "mean_difference": -0.1, "mean_absolute_difference_as_percent_of_the_mean_size": 5.3, "mean_absolute_difference_in_changes_between_members_as_percent_of_their_mean_size": 25.8}, "LC-ωPBE-D3(BJ) against ωB97M-V": {"on_each_member's_sign": {"agree": 2, "disagree": 0}, "on_each_pair's_order": {"agree": 1, "disagree": 0}, "mean_difference": 3.3, "mean_absolute_difference_as_percent_of_the_mean_size": 11.0, "mean_absolute_difference_in_changes_between_members_as_percent_of_their_mean_size": 1.6}}}, {"quantity": "the product's shortest bond from the centre to that ligand, in Å", "methods_and_checks": ["B3LYP-D4 in C-PCM water, with no outer waters. Each species' form was chosen by ωB97M-V, allowing for outer waters, and so needn't be its lowest without them, or in another method."], "members": [{"member": "1-hydroxyethane-1,1-diphosphonate, as C₂H₄O₇P₂⁴⁻", "note": "In [Ca(C₂H₄O₇P₂)(H₂O)₅]²⁻.", "B3LYP-D4": 2.361}, {"member": "ethylenediaminetetraacetate, as C₁₀H₁₂N₂O₈⁴⁻", "note": "In [Ca(C₁₀H₁₂N₂O₈)(H₂O)₂]²⁻.", "B3LYP-D4": 2.358}]}]}